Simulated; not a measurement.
{"formula": "Ce2NBr3", "space_group": "I4_1/a", "property": "effective masses", "method": {"name": "r²SCAN+U without spin–orbit coupling or phonons, as the bare bands' conductivity masses, averaged over each edge's carriers at 300 K", "program": "The DFT code and BoltzTraP2 26.3.1"}, "notes": ["A carrier's mass is the harmonic mean over directions.", "The distance to the next band is the least at one k-point, among the states within 0.1 eV of the edge.", "Spin–orbit coupling splits a degenerate valence top, and can make the holes' density-of-states mass lighter.", "The moments are held in their order, which a real crystal may have lost at 300 K. Another order, even of nearly the same energy, can halve or double a heavy mass.", "Values are capped at 50 mₑ. A heavier mass is only rough, and the interpolation's noise can make it far too light.", "These masses can depend strongly on the U, and with the same U two codes differed by a quarter in one of our tests. Real carriers in such a crystal may hop as small polarons, which are left out.", "The remaining notes are on the crystal's structure and ground state.", "In our tests on UO₂, CeO₂ and CeF₃, the gap in r²SCAN+U was about 1 to 3 eV too narrow (against the measured gaps in Chen and Kaltsoyannis, J. Phys. Chem. C 126, 11426, 2022; Lukens et al., Chemical Science, 2023; and Itoh et al., Journal of Luminescence, 2009).", "r²SCAN+U can choose the wrong magnetic order, or give one to a crystal that really has none."], "caution": "Some of these results are doubtful; see the notes after them.", "structure": {"origin_choice": 2, "cell": {"a": 14.768, "c": 12.096}, "sites": [["Ce", "16f", 0.129, 0.0257, 0.2475], ["Ce", "16f", 0.1596, 0.4184, 0.449], ["N", "16f", 0.2211, 0.4937, 0.5989], ["Br", "16f", 0.0171, 0.0758, 0.6048], ["Br", "16f", 0.0418, 0.378, 0.8901], ["Br", "16f", 0.0804, 0.404, 0.1938]], "relaxed_in": "r²SCAN+U (U = 1 eV on Ce)", "starting_structure": "a measured one from the Crystallography Open Database"}, "values": {"electron_mass_mₑ": "over 50", "electron_masses_by_direction_mₑ": {"in the ab plane": "over 50", "along c": "over 50"}, "electron_density_of_states_mass_mₑ": 21, "effective_density_of_conduction_states_at_300_K_per_cm3": 2.5e+21, "conduction_bottom_at": "Γ", "distance_to_the_next_conduction_band_of_its_spin_eV": 0.0, "hole_mass_mₑ": "over 50", "hole_masses_by_direction_mₑ": {"in the ab plane": "over 50", "along c": "over 50"}, "hole_density_of_states_mass_mₑ": 34, "effective_density_of_valence_states_at_300_K_per_cm3": 5.1e+21, "valence_top_at": "Γ", "distance_to_the_next_valence_band_of_its_spin_eV": 0.0}, "ground_state": {"method": "r²SCAN+U", "program": "dft", "energy_above_hull_meV_per_atom": 0, "magnetic_order": "antiferromagnetic", "kind_of_order_is_decided_in_this_method": false}, "notes_on_the_results": {"notes": ["Electrons, whose edge lies at Γ: 300 mₑ in the ab plane and 53 along c, with a harmonic mean of 120. Their density-of-states mass, with all bands and valleys, is 21.2 mₑ. At the edge's own wavevector, the next band of its spin lies 0.02 eV higher. Among the states within 0.1 eV of the edge, that vertical distance falls to zero.", "Holes, whose edge lies at Γ: 4000 mₑ in the ab plane and 1800 along c, with a harmonic mean of 2800. Their density-of-states mass, with all bands and valleys, is 34.4 mₑ. Two bands of one spin meet at the edge, to within 5 meV.", "The gap of these bands, 1.85 eV, is well under HSE06's, 3.81, so their edges may be other states than the real ones, or have other shapes.", "The conduction band may be cerium's 4f, which r²SCAN misplaces.", "The remaining notes are on the crystal's structure and ground state.", "Learned potentials relaxed some other structures of this formula and put them higher, and DFT didn't calculate them, so one may still be lower.", "The magnetic order is undecided, since the lowest states are too close to rank with confidence."], "on_the_method": {"known_error": "We have no test on magnets or on bands as narrow as its electrons' and holes', whose masses depend strongly on the functional and the U, and whose real carriers often hop as small polarons."}}, "run_times": {"this_property": ["r²SCAN+U single point with band energies, 6 runs (48 atoms, 3×3×3 k-mesh, spin-polarised): from 8.2 min (bands at 9 k-points) to 44 min (bands at 160 k-points) on 16 vCPUs (AMD EPYC), summing to 3.1 h.", "BoltzTraP2, band interpolation and Boltzmann transport (48 atoms, 66 bands, 12 irreducible k-points): 12 s on 4 vCPUs (Intel Xeon).", "Together these used 49 vCPU-hours."]}}